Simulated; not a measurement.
{"formula": "Ba2CaCrN4", "space_group": "Pmmn", "property": "Bader charges", "method": {"name": "r²SCAN, with Bader's analysis of the density", "program": "our DFT code", "known_error": "In our tests on over 100 crystals, our DFT code's and VASP's mean charges of an element differed by 0.01 e in the median, and by about 0.3 e at most, in perchlorates, where our DFT code's match a calculation with all the electrons."}, "notes": ["A Bader charge is not an oxidation state: in a salt it's usually smaller, and in an alloy it also counts how the atoms share the space.", "Our own script averages the atoms' charges, and gives any maximum of the density on a bond between two like atoms of a non-metal or metalloid to those atoms."], "structure": {"origin_choice": 2, "cell": {"a": 5.958, "b": 7.669, "c": 6.284}, "sites": [["Ba", "4e", 0.25, 0.0046, 0.231], ["Ca", "2a", 0.25, 0.25, 0.7653], ["Cr", "2b", 0.25, 0.75, 0.8057], ["N", "4e", 0.25, 0.5574, 0.6605], ["N", "4f", 0.5172, 0.25, 0.024]], "relaxed_in": "r²SCAN", "starting_structure": "a calculated one from the Alexandria database"}, "values": {"mean_charges_e": {"Ba": 1.4, "Ca": 1.45, "Cr": 1.78, "N": -1.51}, "mean_basin_volumes_Å3": {"Ba": 25.5, "Ca": 14.3, "Cr": 8.0, "N": 17.6}}, "ground_state": {"method": "r²SCAN", "program": "our DFT code", "energy_above_hull_meV_per_atom": 96, "magnetic_order": "none"}, "notes_on_the_results": {"notes": ["The remaining notes are on the crystal's structure and ground state.", "At its size, the gap in r²SCAN is typically 20 to 40% too narrow, by our tests, and can be under half the real one."]}, "run_times": {"this_property": ["Our DFT code, r²SCAN single point with Bader charges (16 atoms, 144 k-points): 32 s on 4 vCPUs (AMD EPYC)."]}}